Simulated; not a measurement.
{"formula": "BaInAsO", "space_group": "Pmc2_1", "property": "Seebeck coefficient against doping and temperature", "of": {"carriers": "electrons"}, "method": {"name": "Boltzmann equation at a constant relaxation time, on HSE06's bands with spin–orbit coupling, as our own script fitted them to its levels and r²SCAN's", "program": "The DFT code and BoltzTraP2 26.3.1", "known_error": "In our tests on 16 doped crystals with gaps under 1 eV in r²SCAN, it missed 66 measured coefficients by 20 μV/K in the median, and nine in ten by under 70."}, "notes": ["BoltzTraP2 interpolated the bands from 350 k-points that symmetry leaves distinct, and misses further points near the edges by about 1 meV.", "Each mass is that of one parabolic band with as many electrons and the same conductivity or Seebeck coefficient.", "The values without an axis are for grains of all orientations side by side.", "While one sign of carrier conducts, the coefficient depends on how the relaxation time changes with energy, and not on its length. The second set of values has scattering in proportion to the density of states, which in doped crystals missed measurements by more, nearly always falling short, and sometimes had the wrong sign.", "Doping only moves the Fermi level in the static crystal's bands, which is crude at 10²¹ per cm³. Phonon drag and polarons are left out, and whether the crystal can be so doped or so heated isn't calculated.", "The remaining notes are on the crystal's structure and ground state.", "The gap of an oxide of Zn, Cd, In or tetravalent Sn in r²SCAN+rVV10 is often half the real one."], "caution": "Some of these results are doubtful; see the notes after them.", "values": {"net_doping_per_cm3": [1e+18, 1e+19, 1e+20, 1e+21], "seebeck_coefficient_microvolt_per_K": {"300 K": [-344, -161, -48, null], "600 K": [-437, -245, -92, null], "900 K": [-492, -300, -132, null]}, "seebeck_coefficient_with_scattering_by_density_of_states_microvolt_per_K": {"300 K": [-292, -118, -24, null], "600 K": [-381, -192, -51, null], "900 K": [-434, -241, -78, null]}, "seebeck_coefficient_by_axis_microvolt_per_K": {"a": {"300 K": [-345, -162, -49, null], "600 K": [-440, -248, -95, null], "900 K": [-498, -304, -134, null]}, "b": {"300 K": [-341, -158, -44, null], "600 K": [-432, -239, -86, null], "900 K": [-486, -292, -123, null]}, "c": {"300 K": [-340, -158, -47, null], "600 K": [-433, -241, -90, null], "900 K": [-473, -296, -128, null]}}, "conductivity_over_relaxation_time_1e18_per_ohm_m_s": {"300 K": [0.11, 1.1, 9.7, null], "600 K": [0.11, 1.0, 9.5, null], "900 K": [0.1, 0.99, 9.2, null]}, "conductivity_over_relaxation_time_by_axis_1e18_per_ohm_m_s": {"a": {"300 K": [0.22, 2.2, 20, null], "600 K": [0.21, 2.1, 20, null], "900 K": [0.2, 2.0, 19, null]}, "b": {"300 K": [0.069, 0.67, 5.5, null], "600 K": [0.063, 0.62, 5.3, null], "900 K": [0.058, 0.57, 5.0, null]}, "c": {"300 K": [0.044, 0.43, 3.6, null], "600 K": [0.041, 0.4, 3.5, null], "900 K": [0.038, 0.37, 3.4, null]}}, "undoped_seebeck_coefficient_microvolt_per_K": {"600 K": -329, "900 K": -227}, "undoped_seebeck_coefficient_with_scattering_by_density_of_states_microvolt_per_K": {"600 K": -831, "900 K": -571}, "undoped_seebeck_coefficient_by_axis_microvolt_per_K": {"a": {"600 K": -896, "900 K": -646}, "b": {"600 K": -861, "900 K": -637}, "c": {"600 K": 652, "900 K": 504}}, "undoped_conductivity_over_relaxation_time_1e18_per_ohm_m_s": {"600 K": 0.00014, "900 K": 0.0086}, "undoped_conductivity_over_relaxation_time_by_axis_1e18_per_ohm_m_s": {"a": {"600 K": 0.00021, "900 K": 0.013}, "b": {"600 K": 6.4e-05, "900 K": 0.0036}, "c": {"600 K": 0.00016, "900 K": 0.0094}}, "undoped_carriers_of_each_sign_per_cm3": {"600 K": 930000000000000.0, "900 K": 5.9e+16}, "fermi_level_above_the_conduction_band_bottom_eV": {"300 K": [-0.04, 0.04, 0.23, null], "600 K": [-0.13, 0.0, 0.21, null], "900 K": [-0.25, -0.06, 0.19, null]}, "conductivity_mass_in_electron_masses": {"300 K": [0.25, 0.26, 0.29, null], "600 K": [0.27, 0.27, 0.3, null], "900 K": [0.28, 0.28, 0.31, null]}, "seebeck_mass_in_electron_masses": {"300 K": [0.31, 0.31, 0.35, null], "600 K": [0.32, 0.33, 0.35, null], "900 K": [0.34, 0.34, 0.37, null]}, "highest_power_factor_over_relaxation_time_1e10_W_per_m_K2_s": {"300 K": 2.9, "600 K": 8.4, "900 K": 16}, "doping_at_that_power_factor_per_cm3": {"300 K": 2e+19, "600 K": 5e+19, "900 K": 4e+20}, "seebeck_coefficient_at_that_power_factor_microvolt_per_K": {"300 K": -128, "600 K": -125, "900 K": -69}, "with_a_coefficient_of_at_least_100_microvolt_per_K": {"highest_power_factor_over_relaxation_time_1e10_W_per_m_K2_s": {"900 K": 16}, "doping_at_that_power_factor_per_cm3": {"900 K": 1e+20}, "seebeck_coefficient_at_that_power_factor_microvolt_per_K": {"900 K": -116}}, "gap_of_these_bands_eV": 1.08}, "structure": {"cell": {"a": 4.425, "b": 7.638, "c": 6.574}, "sites": [["Ba", "2a", 0, 0.237, 0], ["In", "2b", 0.5, 0.3653, 0.4239], ["As", "2a", 0, 0.1992, 0.5032], ["O", "2b", 0.5, 0.3933, 0.0884]], "relaxed_in": "r²SCAN+rVV10", "starting_structure": "a calculated one from the Open Quantum Materials Database"}, "ground_state": {"method": "r²SCAN+rVV10", "program": "dft", "energy_above_hull_meV_per_atom": 83, "magnetic_order": "none"}, "notes_on_the_results": {"notes": ["The bands are r²SCAN's, corrected by a fit to HSE06's own levels at 43 k-points. Near the edges the fit misses a point that is left out of it by about 1 meV, on average.", "The bands have a gap of 1.08 eV, against a gap of 0.65 eV in r²SCAN with spin–orbit coupling.", "Within 0.3 eV of their bottom, the conduction bands have minima at Γ (one valley).", "The undoped values hang on the gap, and the coefficient above all on the assumption that electrons and holes have the same relaxation time. At 600 and 900 K they hold only for a perfect crystal, since a real one's defects can outnumber so few carriers. At 600 K the coefficient can be tens of μV/K off, since the sums count no state over 18 kT from the Fermi level. At 300 K the gap is too wide for the sums to give them.", "A null Seebeck coefficient at one doping is where the Fermi level would lie over 0.5 eV beyond the gap, which wasn't calculated.", "The highest power factor is sought among the dopings of 10¹⁷ to 10²¹ per cm³ that give the coefficient the carriers' own sign, and leave the Fermi level within 0.5 eV of the gap. At 900 K it is still rising at one of those limits. At 900 K its coefficient is under 100 μV/K in size, so the carriers' own conduction of heat would leave a poor thermoelectric."]}, "run_times": {"this_property": ["r²SCAN single point, 2 runs (8 atoms): 10 s (54 k-points) and 21 s (168 k-points) on 4 vCPUs (AMD EPYC).", "r²SCAN single point with band energies (8 atoms, 108 k-points, bands at 117 k-points): 15 s on 16 vCPUs (AMD EPYC).", "r²SCAN single point with band energies (8 atoms, 108 k-points, bands at 8 k-points): 18 s on 4 vCPUs (AMD EPYC).", "r²SCAN+SOC single point with band energies, 6 runs (8 atoms, 90 k-points): from 16 s (bands at 10 k-points) to 46 s (bands at 83 k-points) on 16 vCPUs (Intel Xeon), summing to 3.5 min.", "Gaussian-process model of a hybrid's correction to the bands, 3 runs: 1 to 2 s each on 4 vCPUs (AMD EPYC), summing to 5 s.", "HSE06+SOC single point with band energies, 2 runs (8 atoms, 24 k-points, light settings): 2.3 min (bands at 18 k-points) and 2.9 min (bands at 15 k-points) on 16 vCPUs (Intel Xeon).", "BoltzTraP2, band interpolation and Boltzmann transport (8 atoms, 10 bands, 350 irreducible k-points): 10 s on 4 vCPUs (AMD EPYC).", "BoltzTraP2, band interpolation and search for valleys (8 atoms, 10 bands, 350 irreducible k-points): 9 s on 4 vCPUs (AMD EPYC).", "Together these used 2.5 vCPU-hours."]}}